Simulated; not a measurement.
{"formula": "Rb2HPO4·2H2O", "space_group": "P2_1/c", "property": "elastic stiffness", "method": {"name": "r²SCAN, from the stresses under strains of about 1% with the atoms relaxed, at 0 K", "program": "dft", "known_error": "In our tests of r²SCAN on semiconductors and insulators without moments, the bulk modulus was typically 6% from the measured one (167 crystals), and the shear modulus 4%, mostly too high (57)."}, "notes": ["The constants are the independent ones, in Voigt's notation, with x along a and y in the plane of a and b.", "The first three moduli are a polycrystal's, as Hill's means of Reuss's and Voigt's bounds, and they give the sound speeds and the Debye temperature. The hydrostatic bulk modulus is a single crystal's, in the limit of zero pressure. The minimum conductivity is Cahill's estimate of what vibrations alone would carry in the same solid fully disordered, at high temperature, and isn't the crystal's.", "An elastically stable crystal can still have unstable vibrations.", "The remaining notes are on the crystal's structure and ground state.", "The gap in r²SCAN is typically 20 to 30% too narrow, by our tests."], "caution": "Some of these results are doubtful; see the notes after them.", "values": {"bulk_modulus_GPa": 29.4, "shear_modulus_GPa": 8.8, "young_modulus_GPa": 23.9, "poisson_ratio": 0.36, "elastically_stable": true, "elastic_constants_GPa": {"C11": 37.8, "C12": 19.2, "C13": 26.2, "C22": 52.7, "C23": 28.9, "C33": 41.0, "C44": 11.8, "C55": 17.9, "C66": 3.9, "C15": 9.5, "C25": -3.1, "C35": 8.6, "C46": -1.5}, "density_g_per_cm3": 2.91, "hydrostatic_bulk_modulus_GPa": 27.7, "bulk_modulus_bounds_GPa": [27.7, 31.1], "shear_modulus_bounds_GPa": [7.0, 10.5], "universal_anisotropy_index": 2.7, "bulk_over_shear_modulus": 3.36, "young_moduli_along_x_y_z_GPa": [19.7, 26.7, 15.5], "linear_compressibilities_along_x_y_z_per_TPa": [20.0, 4.26, 11.9], "longitudinal_sound_speed_km_per_s": 3.76, "transverse_sound_speed_km_per_s": 1.73, "mean_sound_speed_km_per_s": 1.95, "debye_temperature_K": 252, "minimum_lattice_thermal_conductivity_W_per_m_K": 0.75}, "structure": {"cell": {"a": 7.411, "b": 13.623, "c": 7.778, "beta": 118.32}, "sites": [["Rb", "4e", 0.24, 0.0811, 0.2589], ["Rb", "4e", 0.247, 0.7346, 0.757], ["H", "4e", 0.1849, 0.5255, 0.3874], ["H", "4e", 0.1556, 0.5843, 0.9589], ["H", "4e", 0.2604, 0.2348, 0.9908], ["H", "4e", 0.3302, 0.5267, 0.1303], ["H", "4e", 0.3625, 0.582, 0.5646], ["P", "4e", 0.2358, 0.1456, 0.7394], ["O", "4e", 0.0774, 0.0792, 0.754], ["O", "4e", 0.1307, 0.2211, 0.5756], ["O", "4e", 0.2156, 0.5847, 0.4696], ["O", "4e", 0.301, 0.5892, 0.058], ["O", "4e", 0.3539, 0.2049, 0.9415], ["O", "4e", 0.405, 0.0898, 0.722]], "relaxed_in": "r²SCAN", "starting_structure": "a measured one from the Crystallography Open Database"}, "ground_state": {"method": "r²SCAN", "program": "dft", "energy_above_hull_meV_per_atom": 0, "magnetic_order": "none"}, "notes_on_the_results": {"notes": ["The crystal is so anisotropic that its polycrystal's shear modulus, and what follows from that, is only a rough guide."]}, "run_times": {"this_property": ["r²SCAN relaxation in a fixed cell for the elastic constants, 9 runs (56 atoms, 32 k-points): from 55 s to 2.3 min (both of those: 8 steps) on 16 vCPUs (Intel Xeon), summing to 13 min."]}}